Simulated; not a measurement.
{"formula": "HfZr3C2S2", "space_group": "P3m1", "property": "relaxed structure and formation energy", "method": {"name": "r²SCAN", "program": "dft", "known_error": "On compounds other than oxides and halides in our tests, it missed measured formation enthalpies by 0.06 eV per atom and volumes by 1.6% on average. Its competing phases and elements may have used any of our builds. Put on one zero, their energies agreed within 0.13 meV per atom in nine of ten, but about one magnetic run in fifty ended in another state."}, "notes": ["A learned potential took the relaxation's first steps, and DFT finished it. No distortion of lower symmetry was looked for, except any that an order of spins or orbitals brings, so the crystal may be unstable against one.", "The values with spin–orbit coupling rest on a further run, with no atom moved. All the others leave it out.", "The hull is built from a list of measured and predicted phases of these elements, in the same method. Most of those were relaxed by a learned potential and then loosely by DFT, which in a few left the potential's cell as it was.", "In our tests the cohesive energies of 22 transition metals missed by 0.4 eV per atom on average, and a compound carries its elements' errors in proportion.", "The states at the Fermi level are averaged over about 0.1 eV.", "A label such as Zr1 counts that element's sites, in the structure's order.", "Our list of phases has no other structure of this formula, so none was compared."], "values": {"formation_energy_eV_per_atom": -1.537, "energy_above_hull_meV_per_atom": 0, "cohesive_energy_eV_per_atom": 7.11, "band_gap_eV": 0.0, "states_at_fermi_level_per_eV_per_atom": 0.17, "unenhanced_sommerfeld_coefficient_mJ_per_K2_per_mol_of_atoms": 0.39, "density_g_per_cm3": 7.31, "volume_Å3_per_atom": 15.35, "magnetic_order": "none", "formation_energy_with_spin_orbit_eV_per_atom": -1.537, "band_gap_with_spin_orbit_eV": 0.0, "states_at_fermi_level_with_spin_orbit_per_eV_per_atom": 0.17, "dimensions_of_bonding": 3, "is_polar": true, "nearest_neighbours_Å": {"Hf–C": 2.29, "Zr–C": 2.32, "Hf–S": 2.66, "Zr–S": 2.68}, "neighbours": {"Hf": "3 C at 2.29 Å, 3 S at 2.66 Å, 4 Zr (3 at 3.12 and 1 at 3.64 Å) and 6 Hf at 3.41 Å [HfC₃S₃ octahedron, angles 80 to 97°]", "Zr1": "3 C at 2.32 Å, 3 S at 2.70 Å, 9 Zr (3 at 3.14 and 6 at 3.41 Å) and 1 Hf at 3.64 Å [ZrC₃S₃ octahedron, angles 78 to 95°]", "Zr2": "3 C at 2.32 Å, 3 S at 2.69 Å and 10 Zr (3 at 3.14, 6 at 3.41 and 1 at 3.65 Å) [ZrC₃S₃ octahedron, angles 79 to 95°]", "Zr3": "3 C at 2.34 Å, 3 S at 2.68 Å, 3 Hf at 3.12 Å and 7 Zr (6 at 3.41 and 1 at 3.65 Å) [ZrC₃S₃ octahedron, angles 79 to 94°]", "C1": "6 Zr at 2.32 Å", "C2": "3 Hf at 2.29 Å and 3 Zr at 2.34 Å", "S1": "6 Zr (3 at 2.68 and 3 at 2.69 Å)", "S2": "3 Hf at 2.66 Å and 3 Zr at 2.70 Å"}, "lowest_mixture_of_other_formulas": [{"formula": "Zr2CS", "space_group": "P6_3/mmc", "share_of_atoms": 0.5, "formation_energy_eV_per_atom": -1.552, "structure_is_from": "the Materials Project"}, {"formula": "HfZrCS", "space_group": "P6_3mc", "share_of_atoms": 0.5, "formation_energy_eV_per_atom": -1.524, "structure_is_from": "OQMD"}], "energy_above_that_mixture_meV_per_atom": 0}, "structure": {"cell": {"a": 3.415, "c": 12.159}, "sites": [["Hf", "1a", 0, 0, 0], ["Zr", "1a", 0, 0, 0.299], ["Zr", "1b", "1/3", "2/3", 0.5003], ["Zr", "1b", "1/3", "2/3", 0.8008], ["C", "1c", "2/3", "1/3", 0.3993], ["C", "1c", "2/3", "1/3", 0.9046], ["S", "1a", 0, 0, 0.6509], ["S", "1b", "1/3", "2/3", 0.1469]], "relaxed_in": "r²SCAN", "before_relaxation": {"source": "a calculated one from the Open Quantum Materials Database", "space_group": "P3m1", "cell": {"a": 3.416, "c": 12.212}, "sites": [["Hf", "1a", 0, 0, 0], ["Zr", "1a", 0, 0, 0.2982], ["Zr", "1b", "1/3", "2/3", 0.5007], ["Zr", "1b", "1/3", "2/3", 0.8], ["C", "1c", "2/3", "1/3", 0.3994], ["C", "1c", "2/3", "1/3", 0.9043], ["S", "1a", 0, 0, 0.6506], ["S", "1b", "1/3", "2/3", 0.146]]}}, "notes_on_the_results": {"notes": ["Through its 3 C and 3 S, Hf shares a face with 1 Zr, edges with 6 Hf and 3 Zr, and corners with 9 Zr. Through its 3 C and 3 S, Zr1 shares a face with 1 Hf, edges with 9 Zr, and corners with 6 Hf and 3 Zr (Zr–C–Zr 180°). Through its 3 C and 3 S, Zr2 shares a face with 1 Zr, edges with 9 Zr, and corners with 9 Zr (Zr–C/S–Zr 137 to 180°). Through its 3 C and 3 S, Zr3 shares a face with 1 Zr, edges with 3 Hf and 6 Zr, and corners with 3 Hf and 6 Zr (Zr–S–Zr 137°).", "The formation energy is relative to hcp Hf, ω-Zr (lower in r²SCAN than its usual form), graphite and orthorhombic S₈.", "The relaxed crystal is itself among the listed phases, one from OQMD.", "No lower state came from starting with parallel spins.", "Its electrons could fill whole bands, but these overlap the next by at least 0.93 eV."]}, "run_times": {"relaxation_and_ground_state": ["The learned potential PET-MAD, first guess at the structure, which DFT may not use (8 atoms): 15 s on 4 vCPUs (AMD EPYC).", "r²SCAN single point, 5 runs (8 atoms): from 7 s (300 k-points, light settings) to 26 s (900 k-points) on 4 vCPUs (AMD EPYC), summing to 75 s.", "r²SCAN relaxation, 2 runs (8 atoms): 10 s (363 k-points, 6 steps) and 14 s (900 k-points, 4 steps) on 16 vCPUs (AMD EPYC).", "r²SCAN single point with band energies (8 atoms, 450 k-points, bands at 246 k-points): 14 s on 16 vCPUs (AMD EPYC).", "r²SCAN single point with density of states (8 atoms, 225 k-points, 1,800-point k-mesh for the density of states): 18 s on 4 vCPUs (AMD EPYC).", "r²SCAN+SOC single point with density of states (8 atoms, 225 k-points, 1,800-point k-mesh for the density of states): 22 s on 16 vCPUs (AMD EPYC).", "Together these used 23 vCPU-minutes."]}}